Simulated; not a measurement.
{"formula": "Bi2S3", "space_group": "Pnma", "property": "the elastic constants, and the bulk, shear and Young's moduli", "method": {"name": "small strains, starting from the crystal as relaxed in MS2", "program": "VASP 6.6.1", "run_in": "MS2", "as_run": ["VASP strained the relaxed crystal, in MS2."], "by_quantity": ["bulk modulus: MS2, Hill's mean"], "in_general": "The cell is strained slightly along each independent direction, its atoms are relaxed, and the elastic constants are read from the stresses, in the ground state's own method and magnetic order. The moduli are Hill's means for a dense polycrystal at 0 K. They say how a perfect crystal gives at first, and nothing of when it yields or breaks. Our DFT code, VASP or ABINIT gives the forces and stresses, and our own scripts fit the constants to them. Outside our DFT code they also relax the atoms, and they correct VASP's stress for its cutoff."}, "notes": ["VASP strained the relaxed crystal, in MS2."], "caution": "Some of these results are doubtful; see the notes after them.", "structure": {"cell": {"a": 11.43, "b": 3.974, "c": 11.097}, "sites": [["Bi", "4c", 0.0158, 0.25, 0.1751], ["Bi", "4c", 0.3396, 0.25, 0.9688], ["S", "4c", 0.0476, 0.25, 0.6286], ["S", "4c", 0.2135, 0.25, 0.3082], ["S", "4c", 0.3776, 0.25, 0.5563]], "relaxed_in": "MS2", "starting_structure": "a measured one from the Crystallography Open Database"}, "values": {"bulk_modulus_in_GPa": 31, "shear_modulus_in_GPa": 17, "Young's_modulus_in_GPa": 43}, "notes_on_the_results": {"notes": ["Elastic constants in GPa (atoms relaxed under strains of about 1%, x along a and y in the plane of a and b): C₁₁ = 33.1, C₁₂ = 18.7, C₁₃ = 14.4, C₂₂ = 90.9, C₂₃ = 25.9, C₃₃ = 62.7, C₄₄ = 31.3, C₅₅ = 22.5, C₆₆ = 5.6.", "A polycrystal, by Hill's mean: bulk modulus 30.5 GPa, shear modulus 17.0 GPa, Young's modulus 43.1 GPa, Poisson's ratio 0.26. The crystal is so anisotropic that the mean is only a rough guide, since Reuss's and Voigt's bounds put the shear modulus between 13.7 and 20.4 GPa."]}, "run_times": {"this_calculation": ["The learned potential PET-OMat, finite-difference Hessian to precondition DFT's relaxation, 7 runs (20 atoms): 9 to 10 s each on 4 vCPUs (Intel Xeon), summing to 68 s.", "VASP, MS2 relaxation in a fixed cell for the elastic constants, 7 runs (20 atoms, 40 k-points): from 7.4 min (2 steps) to 13 min (4 steps) on 16 vCPUs, summing to 76 min.", "Together these used 20 vCPU-hours."]}}